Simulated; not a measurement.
{"series": "Loss of H from MHI2 as a radical, in the gas", "what_changes": "the central atom, M", "about": "These values are gathered from the members' own records, and the series may have further members that aren't given here. A pair of members is compared in the methods that have both. The methods disagree on it if two put it in opposite orders, each by more than any stated margin, and it's otherwise too close to tell if one is within that margin. Signs are counted likewise. A percentage is null where the mean size is within the margin. Agreement between methods doesn't show that they're right.", "quantities": [{"quantity": "the reaction's enthalpy at 298 K, in kJ/mol", "methods_and_checks": ["Single points, in Gaussian bases, on PBE0-D3(BJ) structures, with shared vibrational and spin–orbit terms. CCSD(T) is in a triple-zeta basis, with MP2's correction to quadruple zeta. A member may never have been made. The check that follows covers only the members that are marked as within it. On 36 measured main-group bond enthalpies (nearly all to H, halogens or alkyls, and none of them to Ga or In), ωB97M-V is off by a mean of 10 kJ/mol (3.1%), and passes the marks that were set beforehand."], "members": [{"member": "BHI2", "ωB97M-V": 430.2, "PBE0-D3(BJ)": 406.2, "r²SCAN-D4": 399.8, "ωB97M(2)": 426.6, "CCSD(T)": 421.6}, {"member": "AlHI2", "ωB97M-V": 337.9, "PBE0-D3(BJ)": 313.5, "r²SCAN-D4": 316.7, "ωB97M(2)": 336.0, "CCSD(T)": 336.8}, {"member": "GaHI2", "ωB97M-V": 299.9, "PBE0-D3(BJ)": 285.6, "r²SCAN-D4": 289.0, "ωB97M(2)": 305.1, "CCSD(T)": 306.5}, {"member": "InHI2", "ωB97M-V": 270.3, "PBE0-D3(BJ)": 251.7, "r²SCAN-D4": 253.3, "ωB97M(2)": 269.4, "CCSD(T)": 266.4}, {"member": "NHI2", "ωB97M-V": 364.7, "PBE0-D3(BJ)": 341.8, "r²SCAN-D4": 329.6, "ωB97M(2)": 360.4, "CCSD(T)": 358.6}], "agreement": {"margin": 4.0, "all methods": {"on_each_member's_sign": {"agree": 5, "disagree": 0}, "on_each_pair's_order": {"agree": 10, "disagree": 0}}, "PBE0-D3(BJ) against ωB97M-V": {"on_each_member's_sign": {"agree": 5, "disagree": 0}, "on_each_pair's_order": {"agree": 10, "disagree": 0}, "mean_difference": -20.8, "mean_absolute_difference_as_percent_of_the_mean_size": 6.1, "mean_absolute_difference_in_changes_between_members_as_percent_of_their_mean_size": 6.7}, "r²SCAN-D4 against ωB97M-V": {"on_each_member's_sign": {"agree": 5, "disagree": 0}, "on_each_pair's_order": {"agree": 10, "disagree": 0}, "mean_difference": -22.9, "mean_absolute_difference_as_percent_of_the_mean_size": 6.7, "mean_absolute_difference_in_changes_between_members_as_percent_of_their_mean_size": 16.1}, "ωB97M(2) against ωB97M-V": {"on_each_member's_sign": {"agree": 5, "disagree": 0}, "on_each_pair's_order": {"agree": 10, "disagree": 0}, "mean_difference": -1.1, "mean_absolute_difference_as_percent_of_the_mean_size": 0.9, "mean_absolute_difference_in_changes_between_members_as_percent_of_their_mean_size": 5.6}, "CCSD(T) against ωB97M-V": {"on_each_member's_sign": {"agree": 5, "disagree": 0}, "on_each_pair's_order": {"agree": 10, "disagree": 0}, "mean_difference": -2.62, "mean_absolute_difference_as_percent_of_the_mean_size": 1.5, "mean_absolute_difference_in_changes_between_members_as_percent_of_their_mean_size": 9.2}}}, {"quantity": "the length of the bond that breaks, in Å", "methods_and_checks": ["Relaxed in PBE0-D3(BJ), in the DFT code. On 33 measured gas-phase bond lengths, PBE0-D3(BJ) is off by a mean of 0.009 Å (0.5%), and passes the marks that were set beforehand."], "members": [{"member": "BHI2", "PBE0-D3(BJ)": 1.185}, {"member": "AlHI2", "PBE0-D3(BJ)": 1.568}, {"member": "GaHI2", "PBE0-D3(BJ)": 1.539}, {"member": "InHI2", "PBE0-D3(BJ)": 1.706}, {"member": "NHI2", "PBE0-D3(BJ)": 1.019}]}]}